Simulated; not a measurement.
{"material": "amorphous Hf₄₇Si₂₄La₁₇Y₁₂ oxynitride with 12% N", "family": "amorphous high-κ oxides", "design": {"base": "Hf", "second": "La", "second_percent": 17, "third": "Si", "third_percent": 24, "fourth": "Y", "fourth_percent": 12, "nitrogen": 12}, "nominal_atomic_percent": {"Hf": 17.09, "La": 6.18, "N": 7.64, "O": 56.0, "Si": 8.73, "Y": 4.36}, "method": "One cell of this glass, which learned potentials quenched from the melt and DFT then relaxed. One cell's values scatter about the glass's. Springs kept the hot anions from pairing. So fast a quench leaves more disorder than a real glass has, and the composition may really crystallise or unmix. VASP then calculated the cells in r²SCAN+rVV10 at one k-point, without spin. A cell counts as relaxed if no force is over 0.15 eV/Å. A learned potential proposes how the ions follow a strain or a field, and directions in which it slides are pinned. That can leave one cell's modulus a fifth too high. The moduli are Voigt's averages, an upper bound. Neighbours are counted within 1.32 times the cation's usual distance to its three nearest anions, and their means are over the cations. The mean bond length averages each kind of bond's median. The formation energy is from the elements' crystals and molecules, whose runs had their own cutoff and k-meshes, with no correction. The electrons' responses are plain r²SCAN's. The spectrum is of independent electrons on a finer mesh, with the empty bands raised by HSE06's shift. Tauc's line is fitted where α is 30,000 to 200,000 per cm, and no gap is given where it ends well below the cells' lowest transitions. The index is at 633 nm, from ε∞ in a finite field, with that spectrum's dispersion.", "check_against_measurements": {"summary": "Against measurements on dense films and bulk glasses of oxides and oxynitrides, this method's mean error, and its root-mean-square error in a change, were: density 1% low and 5% (45 cases); Young's modulus 18% low and 21% (29 cases); index 1% high and 3% (34 cases); dielectric constant κ 3% low and 37% (76 cases); Tauc gap 13% low and 23% (31 cases, and 1 with no value). Over amorphous materials of all sorts, they were 1% high and 2% for 50 bond lengths, and 1% high and 13% for 53 coordination numbers. No formation energy or thermal conductivity was compared.", "properties": {"density": {"bar": "met", "least_change_taken_as_resolved": "12%"}, "Young's modulus": {"bar": "missed, with an error in a change of 21% (23% among films), against a bar of 11% and 64% for predicting no change", "least_change_taken_as_resolved": "26%"}, "refractive index": {"bar": "missed, with an error in a change of 4.1% among films, against a bar of 3.5% and 19% for predicting no change", "least_change_taken_as_resolved": "7%"}, "dielectric constant κ": {"bar": "missed, with an error in a change of 37% (45% among films), against a bar of 15% and 90% for predicting no change", "least_change_taken_as_resolved": "57%"}, "Tauc gap": {"bar": "missed, with an error in a change of 23%, against a bar of 9% and 39% for predicting no change", "least_change_taken_as_resolved": "26%"}, "mean bond length": {"bar": "missed, with an error in a change of 2.7% among films, against a bar of 2% and 22% for predicting no change", "least_change_taken_as_resolved": "4%"}, "mean coordination number": {"bar": "missed, with an error in a change of 13% (15% among films), against a bar of 10% and 69% for predicting no change", "least_change_taken_as_resolved": "17%"}}}, "atoms_in_the_cell": {"Hf": 17, "La": 6, "N": 7, "O": 56, "Si": 8, "Y": 5}, "density_g_per_cm3": 6.866, "youngs_modulus_gpa": 100.54, "mean_coordination": 5.889, "mean_bond_length_angstrom": 2.169, "formation_energy_ev_per_atom": -3.333, "static_dielectric_constant": 16.804, "refractive_index": 2.023, "tauc_gap_ev": 4.14, "bulk_modulus_gpa": 104.276, "shear_modulus_gpa": 37.534, "electronic_dielectric_constant": 3.962, "hse06_gap_between_levels_at_gamma_ev": 4.22, "failures": [], "structure_from_the_learned_potential": {"cubic_cell_side_angstrom": 11.027, "positions_angstrom": {"Hf": [[2.849, 7.237, 9.784], [0.193, 6.651, 1.789], [7.04, 4.208, 6.238], [10.031, 2.966, 8.046], [1.627, 9.6, 1.331], [6.389, 5.377, 1.72], [1.895, 6.88, 4.7], [3.454, 9.526, 7.003], [3.391, 6.931, 1.927], [8.028, 7.991, 0.885], [4.223, 10.592, 3.285], [9.221, 1.193, 4.892], [2.549, 1.928, 1.647], [8.372, 3.927, 3.411], [1.656, 0.501, 5.327], [10.623, 8.825, 9.137], [4.337, 4.491, 4.032]], "La": [[0.834, 3.851, 3.965], [2.583, 3.96, 7.214], [10.126, 1.351, 1.222], [7.283, 2.742, 10.143], [6.121, 7.931, 4.492], [2.348, 0.718, 9.39]], "N": [[1.857, 7.617, 0.532], [10.778, 11.011, 4.908], [9.7, 5.45, 3.056], [4.643, 7.213, 10.927], [3.894, 8.97, 2.205], [7.314, 6.174, 10.987], [1.734, 5.826, 2.797]], "O": [[8.071, 4.163, 7.992], [5.87, 5.871, 6.272], [6.383, 1.869, 8.002], [9.743, 2.47, 3.332], [6.769, 7.234, 2.308], [3.767, 2.89, 0.4], [8.602, 5.227, 5.352], [10.644, 5.749, 0.121], [9.668, 8.039, 1.892], [0.894, 2.596, 8.565], [3.43, 9.094, 9.106], [7.189, 10.465, 8.661], [6.991, 9.707, 1.022], [10.802, 7.164, 4.73], [3.778, 6.276, 8.014], [6.456, 4.871, 3.749], [6.267, 6.731, 8.661], [7.983, 0.272, 6.303], [2.41, 8.45, 5.749], [5.368, 4.649, 10.22], [10.954, 10.469, 1.899], [1.875, 10.806, 7.254], [9.993, 2.602, 6.131], [2.783, 4.967, 5.158], [5.111, 3.344, 5.69], [2.312, 0.456, 3.147], [7.515, 2.641, 4.958], [3.635, 10.895, 5.288], [9.003, 1.331, 8.623], [1.198, 8.421, 3.026], [9.729, 10.0, 7.881], [1.148, 1.685, 0.013], [3.017, 11.009, 0.65], [9.833, 7.117, 7.817], [5.859, 10.224, 4.433], [9.156, 8.097, 10.204], [5.226, 0.502, 10.058], [1.012, 5.858, 6.399], [4.839, 11.005, 7.48], [10.951, 4.938, 8.481], [8.443, 7.767, 4.462], [3.334, 3.002, 3.216], [9.525, 3.411, 10.168], [1.789, 2.394, 5.65], [7.552, 3.73, 1.596], [0.747, 9.905, 10.314], [8.262, 0.103, 3.046], [7.821, 1.091, 0.662], [4.011, 6.762, 3.943], [5.59, 0.527, 2.091], [4.472, 5.151, 1.943], [2.667, 4.983, 10.11], [1.105, 7.408, 8.585], [0.912, 3.125, 1.84], [3.815, 2.934, 8.87], [5.116, 8.258, 6.774]], "Si": [[3.888, 3.872, 10.174], [7.165, 0.151, 1.823], [5.881, 0.44, 8.612], [0.208, 6.343, 7.676], [5.833, 6.296, 10.168], [8.497, 11.016, 7.835], [5.189, 6.789, 7.421], [9.365, 6.426, 4.442]], "Y": [[5.799, 1.095, 5.765], [9.048, 5.825, 9.545], [10.233, 9.241, 3.711], [0.68, 3.898, 10.603], [4.79, 9.669, 0.172]]}}, "structure_relaxed_by_dft": {"cubic_cell_side_angstrom": 11.018, "positions_angstrom": {"Hf": [[2.878, 7.286, 9.773], [0.212, 6.672, 1.742], [7.024, 4.146, 6.337], [10.072, 2.974, 8.069], [1.658, 9.616, 1.415], [6.28, 5.336, 1.638], [1.924, 6.886, 4.681], [3.465, 9.559, 6.979], [3.391, 6.926, 1.937], [8.04, 7.925, 0.921], [4.223, 10.646, 3.248], [9.169, 1.187, 4.906], [2.585, 1.884, 1.69], [8.233, 3.893, 3.38], [1.623, 0.483, 5.291], [10.635, 8.839, 9.142], [4.335, 4.337, 3.988]], "La": [[0.603, 3.928, 4.033], [2.612, 3.949, 7.13], [10.158, 1.306, 1.309], [7.361, 2.756, 10.167], [6.07, 7.926, 4.443], [2.327, 0.709, 9.409]], "N": [[1.869, 7.648, 0.555], [10.724, 10.997, 4.907], [9.586, 5.391, 3.021], [4.679, 7.228, 10.948], [3.904, 8.989, 2.216], [7.349, 6.149, 10.961], [1.7, 5.81, 2.761]], "O": [[8.134, 4.19, 8.049], [5.918, 5.86, 6.284], [6.389, 1.982, 7.934], [9.66, 2.484, 3.352], [6.699, 7.176, 2.28], [3.499, 2.986, 0.301], [8.524, 5.152, 5.331], [10.704, 5.699, 0.107], [9.631, 7.967, 1.987], [0.959, 2.593, 8.581], [3.474, 9.142, 9.088], [7.108, 10.561, 8.687], [7.058, 9.662, 0.998], [10.777, 6.994, 4.717], [3.81, 6.32, 7.996], [6.359, 4.843, 3.674], [6.291, 6.79, 8.648], [7.936, 0.279, 6.311], [2.381, 8.485, 5.75], [5.379, 4.676, 10.291], [10.893, 10.34, 1.898], [1.872, 10.827, 7.24], [9.942, 2.623, 6.14], [2.715, 4.844, 5.004], [5.054, 3.366, 5.736], [2.201, 0.329, 3.112], [7.438, 2.633, 4.967], [3.631, 10.921, 5.261], [8.988, 1.364, 8.608], [1.221, 8.389, 3.094], [9.649, 9.991, 7.93], [1.086, 1.634, 0.083], [3.06, 0.023, 0.694], [9.884, 7.133, 7.807], [5.845, 10.241, 4.384], [9.235, 8.076, 10.268], [5.176, 0.654, 10.041], [1.16, 5.922, 6.439], [4.786, 0.088, 7.469], [11.001, 4.934, 8.445], [8.41, 7.726, 4.489], [3.791, 2.602, 3.183], [9.609, 3.393, 10.184], [1.71, 2.389, 5.556], [7.447, 3.687, 1.541], [0.796, 9.915, 10.297], [8.243, 0.105, 3.064], [7.883, 1.055, 0.639], [3.972, 6.753, 3.96], [5.617, 0.453, 1.974], [4.363, 5.084, 1.946], [2.676, 5.088, 10.024], [1.141, 7.434, 8.62], [0.99, 3.052, 1.997], [3.9, 3.044, 8.789], [5.124, 8.286, 6.727]], "Si": [[3.876, 3.957, 10.105], [7.208, 0.116, 1.791], [5.828, 0.587, 8.589], [0.279, 6.362, 7.685], [5.872, 6.338, 10.15], [8.441, 0.017, 7.852], [5.224, 6.818, 7.394], [9.29, 6.356, 4.42]], "Y": [[5.74, 1.121, 5.704], [9.104, 5.822, 9.541], [10.222, 9.171, 3.773], [0.786, 3.86, 10.647], [4.854, 9.743, 0.177]]}}, "run_times": ["melt and quench on the learned potential PET-MAD-S 1.6 (with VASP's single points, to correct its pressure), 6 runs (99 atoms): 7,010 to 11,855 s each on 4 vCPUs (AMD EPYC).", "r²SCAN+rVV10 relaxation in VASP, 6 runs (99 atoms): 766 to 2,687 s each on 16 vCPUs (AMD EPYC).", "r²SCAN response to a field in VASP, 4 runs (99 atoms): 1,599 to 3,975 s each on 16 vCPUs (AMD EPYC, Intel Xeon).", "r²SCAN response to a field in VASP (again, by damped steps, as the Born charges had missed their sum rule) (99 atoms): 2,317 s on 16 vCPUs (Intel Xeon).", "r²SCAN+rVV10 force constants in VASP, 4 runs (99 atoms): 771 to 2,150 s each on 16 vCPUs (AMD EPYC, Intel Xeon).", "r²SCAN+rVV10 elastic constants in VASP, 6 runs (99 atoms): 1,446 to 3,716 s each on 16 vCPUs (AMD EPYC, Intel Xeon).", "HSE06 levels in VASP, 4 runs (99 atoms): 295 to 410 s each on 16 vCPUs (AMD EPYC, Intel Xeon).", "r²SCAN optical spectrum in VASP, 4 runs (99 atoms): 1,001 to 2,058 s each on 16 vCPUs (AMD EPYC, Intel Xeon)."]}